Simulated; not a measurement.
{"formula": "Li2CaIrCl8", "space_group": "P-1", "property": "magnetic ground state among collinear orders", "method": {"name": "r²SCAN+rVV10", "program": "The DFT code, and the DFT code for spin–orbit coupling, in r²SCAN's locally collinear form", "known_error": "On insulators without a U in our tests, it told rightly whether a magnet has a net moment or is an antiferromagnet in 124 of 135, missed measured ordered moments by 0.4 μB on average, and gave an order to 9 of 22 that really have none. Its competing phases and elements may have used any of our builds. Put on one zero, their energies agreed within 0.13 meV per atom in nine of ten, but about one magnetic run in fifty ended in another state."}, "notes": ["The moments are spins alone, and a site's is that within a sphere whose radius is about 0.4 of its atom's shortest bond. That holds only a third to three quarters of a 4d or 5d ion's spin.", "A label such as Cl2 counts that element's sites, in the structure's order.", "The values with spin–orbit coupling rest on a further run, with no atom moved and the spins started along c. All the others leave it out.", "Without a U, the gap in r²SCAN+rVV10 of a compound with moments on an open d shell can be several times too narrow.", "The magnetic orders were compared without spin–orbit coupling, which is strong on Ir, and can change which is lowest."], "caution": "Some of these results are doubtful; see the notes after them.", "values": {"magnetic_order": "antiferromagnetic", "kind_of_order_is_decided_in_this_method": true, "net_moment_μB_per_formula_unit": 0.0, "site_moments_μB": {"Ir": [0.48, -0.48], "Cl2": [0.06, -0.06], "Cl3": [0.06, -0.06]}, "with_spin_orbit": {"sizes_of_spin_moments_μB": {"Ir": 0.26}}, "without_it_on_the_same_k_points": {"sizes_of_spin_moments_μB": {"Ir": 0.49}}, "list_of_orders": [{"order": "the ground state's order (spins opposed in all of the Ir–Ir pairs at 6.16 Å, none at 6.26 Å and none at 7.75 Å)", "energy_meV_per_magnetic_atom": -6.8}, {"order": "spins opposed in all of the Ir–Ir pairs at 6.16 Å, none at 6.26 Å and all at 7.75 Å", "energy_meV_per_magnetic_atom": -6.8}, {"order": "spins opposed in all of the Ir–Ir pairs at 6.16 Å, all at 6.26 Å and none at 7.75 Å", "energy_meV_per_magnetic_atom": -4.8}, {"order": "spins opposed in all of the Ir–Ir pairs at 6.16 Å, all at 6.26 Å and all at 7.75 Å", "energy_meV_per_magnetic_atom": -4.8}, {"order": "parallel spins", "energy_meV_per_magnetic_atom": 0}]}, "structure": {"cell": {"a": 6.155, "b": 6.262, "c": 7.753, "alpha": 69.96, "beta": 88.2, "gamma": 79.17}, "sites": [["Li", "2i", 0.4601, 0.3337, 0.1929], ["Ca", "1a", 0, 0, 0], ["Ir", "1b", 0, 0, 0.5], ["Cl", "2i", 0.0793, 0.2625, 0.2139], ["Cl", "2i", 0.1282, 0.2214, 0.6472], ["Cl", "2i", 0.3512, 0.783, 0.5176], ["Cl", "2i", 0.4036, 0.7364, 0.0691]], "relaxed_in": "r²SCAN+rVV10", "starting_structure": "a calculated one from the Alexandria database"}, "ground_state": {"method": "r²SCAN+rVV10", "program": "The DFT code, and the DFT code for spin–orbit coupling, in r²SCAN's locally collinear form", "energy_above_hull_meV_per_atom": 43}, "notes_on_the_results": {"notes": ["By their coarse meshes of k-points, the list's energies can be several meV off.", "Spins are opposed in all of the Ir–Ir pairs at 6.16 Å and in none at 6.26 Å. The spins form alternating (100) layers, 6.0 Å apart. With its spins parallel, the net moment is 1.00 μB per formula unit, which counts the spin outside the spheres too.", "This is the lowest state found from 13 collinear starts. The list's distances and energies, per Ir, are from rougher runs with fewer k-points, on the structure relaxed from parallel spins. With the full k-points, and relaxed only where that promised a gain, this state lies 6.8 meV per Ir below parallel spins. Relaxing this order promised next to no gain, so its structure is the one to which the parallel start relaxed. The list leaves out further states, from 0.0 up.", "The two runs' gaps are 0.54 eV with the coupling and 0.48 eV without it, and the gap that is given adds that change to the ground state's own. The spins' common axis was held where it started, and another may be lower in energy.", "With spin–orbit coupling, Ir's spin density can point many ways within each atom, and r²SCAN has no unique form for that. The run with it takes the locally collinear form, which follows the spin's direction at each point. The gap and Ir's spin can depend strongly on that choice, and on the code. The projected form, which is the DFT code's default and takes only the spin along one axis, tends to give narrower gaps, and the multicollinear form wider ones. None is known to be the most accurate.", "The integral of the spin density's size, whatever its direction, is 1.05 μB per formula unit with the coupling and 1.02 without it."]}}